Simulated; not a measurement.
{"formula": "YCuTe2", "space_group": "Pnma", "property": "Bader charges", "method": {"name": "r²SCAN+rVV10, with Bader's analysis of the density", "program": "our DFT code", "known_error": "In our tests on over 100 crystals, our DFT code's and VASP's mean charges of an element differed by 0.01 e in the median, and by about 0.3 e at most, in perchlorates, where our DFT code's match a calculation with all the electrons."}, "notes": ["A Bader charge is not an oxidation state: in a salt it's usually smaller, and in an alloy it also counts how the atoms share the space.", "Our own script averages the atoms' charges, and gives any maximum of the density on a bond between two like atoms of a non-metal or metalloid to those atoms.", "The values leave out spin–orbit coupling.", "The remaining notes are on the crystal's structure and ground state.", "r²SCAN+rVV10 puts Cu's and Ag's filled d levels too high, so such a compound's gap is typically 0.6 to 1.1 eV too narrow, and can close.", "With spin–orbit coupling a gap in r²SCAN+rVV10 is usually too narrow, so it needn't be nearer the real one than the gap without."], "caution": "The crystal's structure or ground state is in some doubt; see the notes after the results.", "values": {"mean_charges_e": {"Y": 1.82, "Cu": 0.17, "Te": -0.99}, "mean_basin_volumes_Å3": {"Y": 16.1, "Cu": 16.3, "Te": 39.6}}, "structure": {"cell": {"a": 14.896, "b": 4.314, "c": 6.944}, "sites": [["Y", "4c", 0.1241, 0.25, 0.0131], ["Cu", "4c", 0.4514, 0.25, 0.8434], ["Te", "4c", 0.2872, 0.25, 0.7387], ["Te", "4c", 0.453, 0.25, 0.2319]], "relaxed_in": "r²SCAN+rVV10", "starting_structure": "a guess, made by putting other elements into another crystal's structure, and relaxing or resizing it with learned potentials"}, "ground_state": {"method": "r²SCAN+rVV10", "program": "our DFT code", "energy_above_hull_meV_per_atom": 38, "magnetic_order": "none"}, "notes_on_the_results": {"notes": ["The remaining notes are on the crystal's structure and ground state.", "Another structure of this formula, one from the Materials Project in space group P2/m, lies 16 meV per atom below the crystal."]}, "run_times": {"this_property": ["Our DFT code, r²SCAN+rVV10 single point with Bader charges (16 atoms, 84 k-points): 91 s on 4 vCPUs (Intel Xeon)."]}}